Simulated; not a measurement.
{"formula": "YbRuIrGe2", "space_group": "I-4m2", "property": "Mössbauer parameters", "of": {"nucleus": "99Ru"}, "method": {"name": "r²SCAN", "program": "dft", "known_error": "In our tests its isomer shifts missed 11 measured ones by 0.06 mm/s on average, of a range of 1.9."}, "notes": ["The parameters are for atoms at rest. Velocities are for the γ ray of 89.4 keV. The coupling is eQVzz, for the excited level's tabulated quadrupole moment Q of +231 mb (Stone, IAEA, INDC(NDS)-0833, 2021).", "The hyperfine field rests on the calculated magnetic order, leaves out its orbital and dipolar parts, which can be as large, and isn't given as a value. In our tests on two oxides, with parallel spins, it was 0.9 and 2.9 times the measured one.", "The isomer shift is against Ru metal, from the density at the nucleus by a straight line that is fitted to the measured shifts of 11 sites. Four of those are complex ions, which we calculated in salts of our own choice. We haven't compared this nucleus's calculated couplings with measured ones.", "Spin–orbit coupling is left out, which can move the gradients at and beside Yb and Ir. In our tests it moved some heavy elements' by next to nothing, and Bi's in Bi₂Se₃ by over half.", "The gradients are those of the magnetic state, whose order, uneven filling of the orbitals or slight distortion can give a site a gradient or an asymmetry that the structure's symmetry forbids.", "The remaining notes are on the crystal's structure and ground state.", "r²SCAN binds trivalent Yb too weakly, by about 0.6 eV for each Yb atom beyond its usual error, and divalent YbCl₂ by 0.4, in our tests against measurement. It also puts Yb's filled 4f levels too high, which narrows the gap of a compound of divalent Yb or closes it."], "caution": "The crystal's structure or ground state is in some doubt; see the notes after the results.", "structure": {"cell": {"a": 4.194, "c": 10.026}, "sites": [["Yb", "2a", 0, 0, 0], ["Ru", "2c", 0, 0.5, 0.25], ["Ir", "2d", 0, 0.5, 0.75], ["Ge", "4e", 0, 0, 0.3726]], "relaxed_in": "r²SCAN", "starting_structure": "a calculated one from the Open Quantum Materials Database"}, "values": {"sites": {"Ru": {"isomer_shift_mm_per_s": -0.51, "quadrupole_coupling_mm_per_s": 0.08, "Vzz_1e21_V_per_m2": 1.09, "asymmetry": 0, "Vzz_axis": "along c", "contact_hyperfine_field_T": null}}}, "ground_state": {"method": "r²SCAN", "program": "dft", "energy_above_hull_meV_per_atom": 0, "magnetic_order": "ferromagnetic", "kind_of_order_is_decided_in_this_method": false}, "notes_on_the_results": {"notes": ["At Ru the calculation gives a contact hyperfine field of −0.5 T, counted as positive along the crystal's net spin moment.", "By Löwdin's projections, Ru's d orbitals hold 7.52 electrons, and dxy + dx²−y² − (dxz + dyz)/2 − dz² is −0.21, with z along the axis of Vzz. These counts move charge from anions to cations, so they compare only between sites with like neighbours, and to about 0.03 electron. A positive imbalance makes Vzz more positive, but uneven p orbitals, which aren't counted, often outweigh it.", "The remaining notes are on the crystal's structure and ground state.", "The magnetic order is undecided, since the lowest states are too close to rank with confidence. DFT often gives a metal weak moments that the real one lacks, so this one's may not be real.", "Spin–orbit coupling takes the ground state's density of states at the Fermi level from 0.79 to 1.30 per eV per atom. So large a change may come from a sharp peak, and is then unreliable."]}, "run_times": {"this_property": ["r²SCAN single point with electric field gradients (5 atoms, 4,608 k-points, spin-polarised): 9.5 min on 16 vCPUs (Intel Xeon).", "r²SCAN single point with electric field gradients (5 atoms, 2,025 k-points, spin-polarised): 3.0 min on 4 vCPUs (Intel Xeon).", "r²SCAN single point (5 atoms, 1,152 k-points, spin-polarised): 16 min on 4 vCPUs (Intel Xeon).", "Together these used 3.8 vCPU-hours."]}}